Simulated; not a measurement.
{"formula": "K3ScCl6", "space_group": "R-3", "property": "orbital make-up of the electronic states", "method": {"name": "r²SCAN+rVV10, with Löwdin's projections of the states", "program": "our DFT code", "known_error": "In our tests on 61 crystals, our DFT code and VASP agreed within 0.05 eV on a centre and 1 point on a share nine times in ten, but another choice of orbitals often changes a share by 10 to 60% of itself, and typically moves a centre by 0.1 eV, or by 0.3 for an early metal's d and 0.7 for a metal's p."}, "notes": ["Our DFT code projects the states on free atoms' orbitals, made orthogonal by Löwdin's method, and our own script averages over energy, so counts and shares are approximate.", "A shell's centre is the mean energy of the middle 80% of its filled states, over all its element's atoms, and its marks are the means around their 10% and 90% points. Its count includes its share of the bonds, so a formally empty shell has one too.", "Energies are from the valence-band top, and states are counted down to −17 eV. A shell may have gaps between its marks, so its centre is a mean and needn't be a level. Weight in a distant band can pull a mark far out, and the centre too.", "The shares of the highest filled and the lowest empty state are means over any states that are degenerate with them. Those within 0.3 eV can differ, since a flatter band nearby can outweigh that state.", "The rest of the states lies in shells that aren't named, such as most elements' outer s, or in no orbital, as between the atoms. Most metals' empty p shells aren't projected on, so their neighbours' counts and shares take in part of that weight.", "The d shell of Sc is wide enough to take in part of the neighbours' states, so its weight in the filled states can be too high.", "The remaining notes are on the crystal's structure and ground state.", "The gap of a halide in r²SCAN+rVV10 is typically 25 to 35% too narrow, by our tests."], "caution": "The crystal's structure or ground state is in some doubt; see the notes after the results.", "structure": {"cell": {"a": 12.211, "c": 14.44}, "sites": [["K", "18f", 0.0493, 0.2737, 0.2013], ["Sc", "3a", 0, 0, 0], ["Sc", "3b", 0, 0, 0.5], ["Cl", "18f", 0.0168, 0.1766, 0.4018], ["Cl", "18f", 0.0319, 0.1808, 0.9005]], "relaxed_in": "r²SCAN+rVV10", "starting_structure": "a calculated one from the Alexandria database"}, "values": {"filled_shells": {"K 3p": {"electrons_per_atom": 6.0, "centre_eV": -10.93, "lower_mark_eV": -11.0, "upper_mark_eV": -10.8}, "Sc 3d": {"electrons_per_atom": 1.5, "centre_eV": null, "lower_mark_eV": null, "upper_mark_eV": -1.3}, "Cl 3p": {"electrons_per_atom": 5.6, "centre_eV": -0.92, "lower_mark_eV": -1.8, "upper_mark_eV": -0.1}}, "shares_within_0.3_eV_of_the_valence_band_top_percent": {"Cl 3p": 99, "the rest": 1}, "shares_within_0.3_eV_of_the_conduction_band_bottom_percent": {"Sc 3d": 87, "Cl 3p": 9, "the rest": 4}, "shares_of_the_highest_filled_state_percent": {"Cl 3p": 99, "the rest": 1}, "shares_of_the_lowest_empty_state_percent": {"Sc 3d": 86, "Cl 3p": 7, "the rest": 7}}, "ground_state": {"method": "r²SCAN+rVV10", "program": "our DFT code", "energy_above_hull_meV_per_atom": 34, "magnetic_order": "none"}, "notes_on_the_results": {"notes": ["Part of Sc 3d lies far down, among the s bands, which pull its lower mark down to −10.1 eV, and can pull its centre too, which comes out at −2.04 eV, so neither is given as a value.", "The highest energy at which K 3p holds most of the states is −10.79 eV, and the next band begins 8.30 eV above that.", "The remaining notes are on the crystal's structure and ground state.", "The crystal lies 34 meV per atom above another structure of this formula, one from the Materials Project in space group P2_1/c."]}, "run_times": {"this_property": ["Our DFT code, r²SCAN+rVV10 single point with density of states (20 atoms, 3×3×3 k-mesh, 7×7×7 k-mesh for the density of states): 37 s on 16 vCPUs (Intel Xeon)."]}}